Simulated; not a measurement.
{"formula": "CsK2UF8", "space_group": "I4/mmm", "property": "magnetic ground state among collinear orders", "method": {"name": "r²SCAN+U (U = 1 eV on uranium)", "program": "dft", "known_error": "On oxides and halides of Ce and uranium we have tested it on only two measured magnets, which are too few to give its error."}, "notes": ["The moments are spins alone, and a site's is that within a sphere whose radius is about 0.4 of its atom's shortest bond.", "The values with spin–orbit coupling rest on a further run, with no atom moved and the spins started along c. All the others leave it out. A small change in an actinide's spin doesn't show that the coupling matters little.", "The moments on uranium are the spins alone, without the orbital moment, which opposes the spin and is usually as large or larger. The real moments on uranium, and their order, may be quite different, or they may vanish.", "In our tests on UO₂, CeO₂ and CeF₃, the gap in r²SCAN+U was about 1 to 3 eV too narrow (against the measured gaps in Chen and Kaltsoyannis, J. Phys. Chem. C 126, 11426, 2022; Lukens et al., Chemical Science, 2023; and Itoh et al., Journal of Luminescence, 2009).", "With spin–orbit coupling a gap in r²SCAN+U is usually too narrow, so it needn't be nearer the real one than the gap without."], "caution": "Some of these results are doubtful; see the notes after them.", "structure": {"cell": {"a": 6.329, "c": 11.152}, "sites": [["Cs", "2a", 0, 0, 0], ["K", "4d", 0, 0.5, 0.25], ["U", "2b", 0, 0, 0.5], ["F", "16m", 0.2004, 0.2004, 0.3855]], "relaxed_in": "r²SCAN+U (U = 1 eV on uranium)", "starting_structure": "a calculated one, made by putting other elements into a structure from the Materials Project or the Crystallography Open Database and relaxing it with the learned potential PET-OMat"}, "values": {"magnetic_order": "ferromagnetic", "kind_of_order_is_decided_in_this_method": false, "net_moment_μB_per_formula_unit": 1.0, "magnetisation_T": 0.052, "site_moments_μB": {"U": 0.87}, "with_spin_orbit": {"sizes_of_spin_moments_μB": {"U": 0.77}, "net_spin_moment_μB_per_formula_unit": 0.9}, "without_it_on_the_same_k_points": {"sizes_of_spin_moments_μB": {"U": 0.87}, "net_spin_moment_μB_per_formula_unit": 1.0}, "list_of_orders": [{"order": "spins opposed in all of the U–U pairs at 6.33 Å and half at 7.15 Å", "energy_meV_per_magnetic_atom": -0.1}, {"order": "spins opposed in none of the U–U pairs at 6.33 Å and all at 7.15 Å", "energy_meV_per_magnetic_atom": -0.1}, {"order": "parallel spins", "energy_meV_per_magnetic_atom": 0}, {"order": "spins opposed in half of the U–U pairs at 6.33 Å and half at 7.15 Å", "energy_meV_per_magnetic_atom": 0.0}]}, "ground_state": {"method": "r²SCAN+U", "program": "dft", "energy_above_hull_meV_per_atom": 10}, "notes_on_the_results": {"notes": ["By their coarse meshes of k-points, the list's energies can be several meV off.", "The lowest orders that were compared lie within 1 meV per magnetic atom of each other, so in this method the crystal would order only below about 10 K, if at all, unless other pairs of spins couple more strongly.", "The magnetic order is undecided, since the lowest states are too close to rank with confidence. One of them has opposed spins and no net moment, and the values are for another.", "This is the lowest state found from five collinear starts. The list's distances and energies, per U, are from rougher runs with fewer k-points, on the structure relaxed from parallel spins. With the full k-points, and relaxed only where that promised a gain, the best other state lies within 0.1 meV per U of it. The list leaves out the state without moments, which lies at +873.", "The electrons with a U may settle in several states, and this is the lowest that a search found in this cell."]}}